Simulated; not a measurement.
{"formula": "CaEu2Ag3Pb3", "space_group": "P-6m2", "property": "orbital make-up of the electronic states", "method": {"name": "r²SCAN, with Löwdin's projections of the states", "program": "our DFT code", "known_error": "In our tests on 61 crystals, our DFT code and VASP agreed within 0.05 eV on a centre and 1 point on a share nine times in ten, but another choice of orbitals often changes a share by 10 to 60% of itself, and typically moves a centre by 0.1 eV, or by 0.3 for an early metal's d and 0.7 for a metal's p."}, "notes": ["Our DFT code projects the states on free atoms' orbitals, made orthogonal by Löwdin's method, and our own script averages over energy, so counts and shares are approximate.", "A shell's centre is the mean energy of the middle 80% of its filled states, over all its element's atoms, and its marks are the means around their 10% and 90% points. Its count includes its share of the bonds, so a formally empty shell has one too.", "Energies are from the Fermi level, and states are counted down to −12 eV, or −17 for Eu 5d, Pb 6s and Pb 6p. A shell may have gaps between its marks, so its centre is a mean and needn't be a level. Weight in a distant band can pull a mark far out, and the centre too.", "Densities of states are of both spins, and are converged to about 5%, except beside narrow peaks and in dips. Those at the Fermi level are averaged over about 0.1 eV, so beside a steep edge they take in its tail.", "The rest of the states lies in shells that aren't named, such as most elements' outer s, or in no orbital, as between the atoms. Most metals' empty p shells aren't projected on, so their neighbours' counts and shares take in part of that weight.", "The empty d shell of Ca is projected on for the shares, and not for the counts.", "The d shells of Ca and Eu are wide enough to take in part of the neighbours' states, so their weight in the filled states and at the Fermi level can be too high.", "These states are calculated without spin–orbit coupling, which would split Eu 4f and Pb 6p.", "The remaining notes are on the crystal's structure and ground state.", "r²SCAN puts Eu's filled 4f levels too high, which narrows the gap of a compound of divalent Eu or closes it, and its volume can be 5% too small.", "A non-collinear magnetic order, of which none was calculated, may be lower.", "r²SCAN can choose the wrong magnetic order in a metal."], "caution": "The crystal's structure or ground state is in some doubt; see the notes after the results.", "values": {"filled_shells": {"Eu 5d": {"electrons_per_atom": 1.6, "centre_eV": -2.6, "lower_mark_eV": -8.3, "upper_mark_eV": -0.4}, "Eu 4f": {"electrons_per_atom": 6.9, "centre_eV": -0.25, "lower_mark_eV": -0.4, "upper_mark_eV": -0.2}, "Ag 4d": {"electrons_per_atom": 9.8, "centre_eV": -4.78, "lower_mark_eV": -5.1, "upper_mark_eV": -4.3}, "Pb 6s": {"electrons_per_atom": 1.6, "centre_eV": -8.74, "lower_mark_eV": -9.6, "upper_mark_eV": -5.1}, "Pb 6p": {"electrons_per_atom": 3.2, "centre_eV": -1.86, "lower_mark_eV": -4.6, "upper_mark_eV": -0.4}}, "states_at_the_fermi_level_per_eV_per_atom": 0.52, "mean_states_per_eV_per_atom_in_ranges_from_the_fermi_level": {"−1.5 to 0 eV": 1.58, "−0.3 to 0 eV": 4.53, "0 to 0.3 eV": 0.24, "0 to 1.5 eV": 0.34}, "shares_at_the_fermi_level_percent": {"Eu 4f": 56, "Pb 6p": 23, "Eu 5d": 12, "Ca 3d": 3, "Ag 4d": 3, "Pb 6s": 1, "the rest": 3}, "states_at_the_fermi_level_per_eV_per_atom_of_its_element": {"Ca 3d": 0.15, "Eu 5d": 0.27, "Eu 4f": 1.3, "Ag 4d": 0.04, "Pb 6s": 0.012, "Pb 6p": 0.36}}, "structure": {"cell": {"a": 4.933, "c": 11.412}, "sites": [["Ca", "1a", 0, 0, 0], ["Eu", "2g", 0, 0, 0.3307], ["Ag", "1d", "1/3", "2/3", 0.5], ["Ag", "2i", "2/3", "1/3", 0.1816], ["Pb", "1f", "2/3", "1/3", 0.5], ["Pb", "2h", "1/3", "2/3", 0.1456]], "relaxed_in": "r²SCAN", "starting_structure": "a calculated one, made by putting other elements into a structure from the Materials Project or the Crystallography Open Database and relaxing it with the learned potential PET-OMat"}, "ground_state": {"method": "r²SCAN", "program": "our DFT code", "energy_above_hull_meV_per_atom": 0, "magnetic_order": "antiferromagnetic"}, "notes_on_the_results": {"notes": ["Within 1.5 eV of the Fermi level the density of states, per eV and atom and averaged over about 0.1 eV, is highest (6.68) at −0.25 eV. It stays above half of that from −0.38 to −0.12 eV. Within 1.5 eV of the Fermi level it is lowest (0.10) at +0.45 eV.", "The remaining notes are on the crystal's structure and ground state.", "Spin–orbit coupling takes the ground state's density of states at the Fermi level from 0.52 to 0.97 per eV per atom. So large a change may come from a sharp peak, and is then unreliable."]}, "run_times": {"this_property": ["Our DFT code, r²SCAN single point with density of states, 2 runs (18 atoms, 84 k-points, 624-point k-mesh for the density of states, spin-polarised): 2.1 to 2.7 min each on 16 vCPUs (AMD EPYC).", "Of these, the runs added for the analysis of the shells (methods run: r²SCAN) used 43 vCPU-minutes.", "Of these, the runs added for the analysis of the Fermi level (methods run: r²SCAN) used 34 vCPU-minutes.", "A calculation may also rest on runs that weren't added for it."]}}